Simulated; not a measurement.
{"formula": "NiRhAl2", "space_group": "Pmma", "property": "optical response and colour of a metal", "method": {"name": "r²SCAN", "program": "dft", "known_error": "In our tests on 21 metals, its reflectance near 633 nm missed the measured one by 4 percentage points in the median, but by 19 to 28 in copper, TiN and AuAl₂, and in an earlier test by 38 in VN."}, "notes": ["The spectrum is that of independent particles, without local fields or spin–orbit coupling. The free electrons' damping isn't calculated, but taken as 0.1 eV. The transitions between bands are smeared by 0.1 eV, and their lifetimes, which would smooth peaks and dips, are left out.", "A reflectance is a flat surface's at normal incidence, and the colour is that of its mirror reflection in daylight. They and ε are means over polarisations. The film is free-standing and has that mean ε, and the sunlight is AM1.5G. The sphere is far smaller than the wavelength, and a value for a range is a mean over photon energy.", "The lowest plasmon is taken as the first energy at which ε₁ rises through zero with an ε₂ under 2, or under 5 if that zero is sharp. The strongest peak of energy loss can lie far higher. Over 8 eV ε₁ often grazes zero, so the plasmon can be many eV wide, and another zero could have counted. Its energy hasn't been tested against measurement."], "values": {"unscreened_plasma_energy_of_free_electrons_eV": 5.0, "least_unscreened_plasma_energy_over_polarisations_eV": 4.56, "polarisation_of_plasmon_and_onset": "along a", "lowest_plasmon_eV": 20.29, "interband_onset_eV": null, "reflectance_percent": {"450 nm": 39, "550 nm": 45, "633 nm": 54, "650 nm": 56}, "permittivity_at_633_nm": {"ε1": -4.4, "ε2": 11}, "interband_ε2": {"0.5 eV": 55, "0.75 eV": 30, "1 eV": 35, "1.25 eV": 25, "1.5 eV": 16, "2 eV": 11, "3 eV": 8.6, "5 eV": 6.6}, "plasmonic_quality_−ε1/ε2_at_633_nm": 0.4, "colour_CIELAB": {"L*": 74, "a*": 4, "b*": 9, "C*": 9}, "sunlight_absorbed_by_an_opaque_piece_percent": 40, "daylight_through_a_10_nm_film_percent": 40, "width_of_hyperbolic_range_eV": 0.0, "absorption_of_a_small_sphere_in_water_um2_per_um3": {"400 to 700 nm": 24, "700 to 1350 nm": 5.9}, "mean_interband_ε2_from_800_to_2500_nm": 30}, "structure": {"cell": {"a": 4.154, "b": 2.909, "c": 8.309}, "sites": [["Ni", "2e", 0.25, 0, 0.126], ["Rh", "2e", 0.25, 0, 0.628], ["Al", "2f", 0.25, 0.5, 0.3687], ["Al", "2f", 0.25, 0.5, 0.8832]], "relaxed_in": "r²SCAN", "starting_structure": "a calculated one from the Alexandria database"}, "ground_state": {"method": "r²SCAN", "program": "dft", "energy_above_hull_meV_per_atom": 27, "magnetic_order": "none"}, "notes_on_the_results": {"notes": ["The free electrons' plasma energy is 5.00 eV (5.4 along a, 5.0 along b and 4.6 along c). The plasmon is given for light polarised along a, where the crystal conducts best. That polarisation's ε₁ first rises through zero at 2.33 eV, but with an ε₂ of 11 that is too damped to count as a plasmon. The lowest zero that is sharp, or has little loss, is the plasmon at 20.29 eV.", "Up to 8 eV, the mean ε₂ of the transitions between bands has a local peak of 9.4 at 5.9 eV. For light polarised along a, the ε₂ of the transitions between bands is already over 1 at 0.3 eV, the lowest energy that is looked at, so no onset is given. A clear window, in which it stays under 1 just above the plasmon, is looked for only where the plasmon lies under 5 eV.", "At 633 nm, depending on the polarisation, it reflects 52% along a, 55% along b and 55% along c, a contrast of 4 points by the unrounded values.", "The absorption of a small sphere of it in water has no strong, clear peak between 0.5 and 5 eV. The sphere's plasmon needs ε₁ near −3.5 and a small ε₂.", "From 7.40 eV to 7.89 eV, ε₁ is negative for one polarisation and positive for another, and that is the widest of several such stretches. But to count as hyperbolic it has to be larger in size than ε₂ in both, and no such range is 0.05 eV wide. Within that stretch it comes nearest at 7.52 eV, where ε is 0.08 + 6.9i along a, −0.62 + 7.7i along b and 0.55 + 7.0i along c."]}, "run_times": {"this_property": ["r²SCAN single point with independent-particle optics (8 atoms, 576 k-points, 288-point k-mesh for the optics, 95 bands, k·p interpolation between the k-points): 2.2 min on 4 vCPUs (Intel Xeon)."]}}